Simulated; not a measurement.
{"formula": "KCaCrO4", "space_group": "P2_1/m", "property": "relaxed structure and formation energy", "method": {"name": "r²SCAN+U (U = 1 eV on Cr)", "program": "dft", "known_error": "On oxides and halides with a U in our tests, it missed measured formation enthalpies by 0.03 eV per atom and volumes by 1% on average. Its competing phases and elements may have used any of our builds. Put on one zero, their energies agreed within 0.13 meV per atom in nine of ten, but about one magnetic run in fifty ended in another state."}, "notes": ["A learned potential took the relaxation's first steps, and DFT finished it. No distortion of lower symmetry was looked for, except any that an order of spins or orbitals brings, so the crystal may be unstable against one.", "The hull is built from a list of measured and predicted phases of these elements, in the same method. Most of those were relaxed by a learned potential and then loosely by DFT, which in a few left the potential's cell as it was.", "The energies of the metals with a U, and of O₂, F₂ and Cl₂, each have a shift that is fitted to measured formation enthalpies.", "A label such as O1 counts that element's sites, in the structure's order.", "The formation energy is relative to bcc K, fcc Ca, Cr's fitted energy and O₂'s fitted energy.", "Our list of phases has no other structure of this formula, so none was compared.", "r²SCAN+U can choose the wrong magnetic order, or give one to a crystal that really has none."], "caution": "Some of these results are doubtful; see the notes after them.", "values": {"formation_energy_eV_per_atom": -2.391, "energy_above_hull_meV_per_atom": 81, "band_gap_eV": 0.48, "gap_is_direct": false, "least_direct_gap_eV": 0.51, "density_g_per_cm3": 2.88, "volume_Å3_per_atom": 16.07, "magnetic_order": "ferromagnetic", "kind_of_order_is_decided_in_this_method": false, "net_moment_μB_per_formula_unit": 1.0, "dimensions_of_bonding": 3, "is_polar": false, "nearest_neighbours_Å": {"Cr–O": 1.69, "Ca–O": 2.34, "K–O": 2.7}, "neighbours": {"K": "8 O at 2.70 to 3.09 Å", "Ca": "8 O (6 at 2.34 to 2.49 and 2 at 3.11 Å) and 2 Cr at 2.99 and 3.01 Å [1 more O at 3.54 Å]", "Cr": "4 O (2 at 1.69 and 2 at 1.71 Å) [CrO₄ tetrahedron, angles 101 to 117°]", "O1": "1 Cr at 1.69 Å, 1 Ca at 2.36 Å and 3 K (1 at 2.71 and 2 at 3.01 Å)", "O2": "1 Cr at 1.69 Å, 3 Ca (1 at 2.36 and 2 at 3.11 Å) and 1 K at 2.70 Å", "O3": "1 Cr at 1.71 Å, 2 Ca at 2.34 and 2.49 Å and 2 K at 2.91 and 3.09 Å"}, "shortest_distances_of_other_pairs_Å": {"K–Cr": 3.45, "K–Ca": 3.6, "Ca–Ca": 3.69, "K–K": 3.99}, "lowest_mixture_of_other_formulas": [{"formula": "K2CrO4", "space_group": "Pnma", "share_of_atoms": 0.5, "formation_energy_eV_per_atom": -2.085, "structure_is_from": "the Materials Project"}, {"formula": "CaO", "space_group": "Fm-3m", "share_of_atoms": 0.191, "formation_energy_eV_per_atom": -3.293, "structure_is_from": "the Materials Project"}, {"formula": "CaCr2O4", "space_group": "Pnma", "share_of_atoms": 0.167, "formation_energy_eV_per_atom": -2.708, "structure_is_from": "the Materials Project"}, {"formula": "CaCrO4", "space_group": "I4_1/amd", "share_of_atoms": 0.143, "formation_energy_eV_per_atom": -2.456, "structure_is_from": "the Materials Project"}], "energy_above_that_mixture_meV_per_atom": 81}, "structure": {"cell": {"a": 5.736, "b": 5.703, "c": 7.191, "beta": 106.96}, "sites": [["K", "2e", 0.2026, 0.25, 0.4297], ["Ca", "2e", 0.2872, 0.25, 0.9533], ["Cr", "2e", 0.7418, 0.25, 0.8235], ["O", "2e", 0.9331, 0.25, 0.6836], ["O", "2e", 0.9302, 0.25, 0.0536], ["O", "4f", 0.4535, 0.5187, 0.2028]], "relaxed_in": "r²SCAN+U (U = 1 eV on Cr)", "before_relaxation": {"source": "a calculated one from the Alexandria database", "space_group": "P2_1/m", "cell": {"a": 5.834, "b": 5.92, "c": 7.243, "beta": 105.82}, "sites": [["K", "2e", 0.222, 0.25, 0.4334], ["Ca", "2e", 0.3024, 0.25, 0.9547], ["Cr", "2e", 0.7638, 0.25, 0.8359], ["O", "2e", 0.9356, 0.25, 0.6791], ["O", "2e", 0.9378, 0.25, 0.065], ["O", "4f", 0.4372, 0.5235, 0.1916]]}}, "notes_on_the_results": {"notes": ["Through its 8 O, Ca shares edges with 4 Ca and 4 Cr, and corners with 2 Ca. Through its 4 O, Cr shares edges with 4 Ca. That count leaves out K.", "The magnetic order is undecided, since the lowest states are too close to rank with confidence.", "The gap depends on the order: in r²SCAN+U and on the same k-points, another state, with opposed spins and no net moment, has a gap that is 0.19 eV wider.", "Occupations of the d shells' natural orbitals, out of 1 for each spin, with U = 1 eV on Cr: Cr, majority 0.97, 0.44 × 2, 0.41, 0.37 and minority 0.39 × 2, 0.36, 0.33, 0.27.", "The electrons with a U may settle in several states, and this is the lowest that a search found in this cell.", "The band gap is indirect, from a point near k = (0.25, 0, 0.2) to Γ. Both edges of the gap belong to the majority spin. The least direct gap within one spin lies at Γ. Here k is in the reciprocal axes of the conventional cell.", "In our tests on oxides of tetravalent or pentavalent Cr, so narrow a gap in r²SCAN with a U was typically a quarter of HSE06's. So it may be several times too narrow, though the only one that we could set against measurement was too wide."]}, "run_times": {"relaxation_and_ground_state": ["The learned potential PET-OMat, first guess at the structure, which DFT may not use (14 atoms): 13 s on 4 vCPUs (AMD EPYC).", "r²SCAN+U single point, 15 runs (14 atoms): from 13 s (60 k-points, light settings) to 51 s (72 k-points, spin-polarised, light settings) on 4 vCPUs (Intel Xeon), summing to 6.6 min.", "r²SCAN+U single point, 17 runs (spin-polarised): from 10 s (28 atoms, 36 k-points, light settings) to 33 s (28 atoms, 100 k-points) on 16 vCPUs (Intel Xeon), summing to 5.1 min.", "r²SCAN+U search for the lowest filling of the orbitals, 2 runs (14 atoms, spin-polarised, light settings): 18 s (18 k-points) and 4.9 min (12 k-points) on 4 vCPUs (Intel Xeon).", "r²SCAN+U relaxation (14 atoms, 80 k-points, spin-polarised, 5 steps): 24 s on 16 vCPUs (Intel Xeon).", "r²SCAN+U single point with band energies, 2 runs (14 atoms, 200 k-points, spin-polarised): 20 s (bands at 15 k-points) and 43 s (bands at 181 k-points) on 16 vCPUs (Intel Xeon).", "Together these used 2.5 vCPU-hours."]}}